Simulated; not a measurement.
{"title": "Ge dissolved in RhSi", "series": ["Ge in silicides, between the sites", "Ge in silicides, on a metal's site", "Ge in silicides, on a non-metal's site", "Guests in RhSi, between the sites", "Guests in RhSi, on the Rh site", "Guests in RhSi, on the Si site"], "method": "Plane-wave PAW DFT in our DFT code, in a neutral periodic cell of the ideal crystal, of fixed size, at 0 K, with no zero-point energy or spin–orbit coupling. The learned potential PET-OMat-S 1.0 proposed starting structures, and gives none of the values. r²SCAN relaxed them with quicker settings: a 2×2×2 k-mesh, a smearing of 0.2 eV, coarser grids, larger cores for a host's late metals, and plane waves that fade out around 390 eV. r²SCAN's energies are single points at those structures, on a 6×6×5 mesh (interpolated from a coarser one) with that cutoff at 450 eV and a search for lower electronic and magnetic states, and are extrapolated from a smearing of 0.1 eV to none. PBEsol, RPBE and optB86b-vdW gave single points on the coarse mesh, with spin only where r²SCAN has moments and with those structures stretched to each one's own lattice, and take r²SCAN's correction for the mesh.", "definitions": "A solution energy is that of putting one guest atom in the crystal, and is positive where that costs energy. The guest comes from diamond-cubic Ge. A removed host atom goes to a reservoir at either of two limits. Each is where the host meets that pure element (face-centred cubic Rh; diamond-cubic Si) or, if that comes first, where the other element's vacancies cost nothing. Each method has its own limits, which are named as in r²SCAN. These are outer bounds, which ignore antisites, the host's other compounds and any that the guest would form. A relaxation volume is by how much the defect would swell the crystal at a fixed shape (which the bulk modulus also assumes), from the cell's pressure. The strain energy is roughly what that swelling would take off the solution energy, and hasn't been taken off. A route's highest saddle includes the making of any vacancy, and so is its activation energy in equilibrium, along its easiest direction. Routes and sites that aren't listed aren't compared, and may be lower.", "known_errors": "These solution energies haven't been checked against measurements. Interstitials' barriers in compounds haven't been checked against measurements. In compounds, activation energies were on average 51% off the measured ones, and 9 of 10 were too high. That misses our mark for the values. In tests, a final mesh 1.6 times as dense moved 9 solution energies by 0.03 eV on average (0.9% of their size, and 0.06 eV at most). Cells of twice the size moved 15 solution energies by 0.05 eV on average (1.4% of their size, and 0.19 eV at most). VASP in our DFT code's place moved 9 solution energies by 0.01 eV on average (0.3% of their size, and 0.03 eV at most).", "host": {"name": "RhSi", "structure": "MnP type", "space_group": "Pnma (62)", "r²SCAN lattice constants, Å": [5.545, 3.092, 6.376], "r²SCAN bulk modulus, GPa": 218, "supercell": "96 sites, at least 11.26 Å from their images", "formation energy, eV per atom": {"r²SCAN": -0.85, "PBEsol": -0.88, "RPBE": -0.79, "optB86b-vdW": -0.78}, "r²SCAN mean Bader charges, e": {"Rh": -0.81, "Si": 0.81}, "r²SCAN chemical potentials, in eV from the pure elements'": {"Rh-rich": {"Rh": 0.0, "Si": -1.69}, "Si-rich": {"Rh": -1.69, "Si": 0.0}}}, "sites": {"on the Rh site": {"solution energy, eV": {"against pure Rh": {"r²SCAN": 3.33, "PBEsol": 3.04, "RPBE": 2.99, "optB86b-vdW": 2.93}, "Rh-rich": {"r²SCAN": 3.33, "PBEsol": 3.04, "RPBE": 2.99, "optB86b-vdW": 2.93}, "Si-rich": {"r²SCAN": 1.64, "PBEsol": 1.27, "RPBE": 1.41, "optB86b-vdW": 1.36}}, "agreement": "r²SCAN, PBEsol, RPBE and optB86b-vdW put its value against pure Rh from 2.93 to 3.33 eV, a spread of 12% of r²SCAN's value.", "in r²SCAN": {"guest's nearest atoms' distances, Å": {"Si": [2.53, 2.58, 2.58, 2.61, 2.61, 2.69], "Rh": [2.75, 2.78, 2.78, 2.93, 3.13, 3.13]}, "guest's Bader charge, e": 0.04, "guest's Bader volume, Å³": 14.9, "guest's moment, μB": 0.0, "relaxation volume, Å³": 5.3, "those distances in the perfect crystal, Å": {"Si": [2.41, 2.41, 2.42, 2.47, 2.51, 2.51], "Rh": [2.84, 2.84, 3.01, 3.01, 3.09, 3.09]}, "guest's distance from the site, Å": 0.16, "largest move of a host atom, Å": 0.17, "strain energy of the fixed cell, eV": 0.01, "atoms around the guest (x y z from it, Å)": "Si -1.97 0.00 -1.60; Si 1.79 1.67 -0.81; Si 1.79 -1.68 -0.81; Si -1.15 1.61 1.70; Si -1.15 -1.61 1.70; Si 1.02 0.00 2.49; Rh 2.66 0.00 0.72; Rh -0.08 1.49 -2.34; Rh -0.08 -1.49 -2.34; Rh -2.82 0.00 0.77; Rh -0.06 3.12 0.15; Rh -0.06 -3.13 0.15"}}, "on the Si site": {"solution energy, eV": {"against pure Si": {"r²SCAN": 0.65, "PBEsol": 0.67, "RPBE": 0.63, "optB86b-vdW": 0.57}, "Rh-rich": {"r²SCAN": -1.05, "PBEsol": -1.1, "RPBE": -0.95, "optB86b-vdW": -0.99}, "Si-rich": {"r²SCAN": 0.65, "PBEsol": 0.67, "RPBE": 0.63, "optB86b-vdW": 0.57}}, "agreement": "r²SCAN, PBEsol, RPBE and optB86b-vdW put its value against pure Si from 0.57 to 0.67 eV, a spread of 15% of r²SCAN's value.", "in r²SCAN": {"guest's nearest atoms' distances, Å": {"Rh": [2.46, 2.46, 2.47, 2.53, 2.55, 2.55], "Si": [2.68, 2.68, 3.11, 3.11]}, "guest's Bader charge, e": 0.39, "guest's Bader volume, Å³": 12.9, "guest's moment, μB": 0.0, "relaxation volume, Å³": 2.6, "those distances in the perfect crystal, Å": {"Rh": [2.41, 2.41, 2.42, 2.47, 2.51, 2.51], "Si": [2.66, 2.66, 3.09, 3.09]}, "guest's distance from the site, Å": 0.02, "largest move of a host atom, Å": 0.07, "strain energy of the fixed cell, eV": 0.0, "atoms around the guest (x y z from it, Å)": "Rh 1.78 0.00 -1.70; Rh -1.05 1.61 1.54; Rh -1.05 -1.61 1.54; Rh -1.02 0.00 -2.31; Rh 1.75 -1.60 0.93; Rh 1.75 1.60 0.93; Si -2.06 1.56 -0.75; Si -2.06 -1.56 -0.74; Si 0.00 3.11 -0.02; Si 0.00 -3.11 -0.02"}}, "added, as an interstitial": {"solution energy, eV": {"r²SCAN": 2.83, "PBEsol": 2.94, "RPBE": 2.74, "optB86b-vdW": 2.78}, "agreement": "r²SCAN, PBEsol, RPBE and optB86b-vdW put it from 2.74 to 2.94 eV, a spread of 7% of r²SCAN's value.", "in r²SCAN": {"form": "The guest is on a site of Si, 0.19 Å from its centre. An atom of Si (2.4 Å from the guest) lies off the sites, 2.26 Å from an atom of Si.", "guest's nearest atoms' distances, Å": {"Si": [2.39, 2.6, 2.6], "Rh": [2.4, 2.42, 2.59, 2.59, 2.73, 2.73]}, "guest's Bader charge, e": 0.27, "guest's Bader volume, Å³": 13.0, "guest's moment, μB": 0.0, "relaxation volume, Å³": 17.9, "atoms around the guest (x y z from it, Å)": "Si -0.58 0.00 -2.32; Rh 0.95 0.00 2.21; Rh -1.88 0.00 1.52; Rh 0.92 1.72 -1.71; Rh 0.92 -1.72 -1.71; Si 1.99 1.57 0.60; Si 1.99 -1.57 0.60; Rh -1.84 -1.65 -1.16; Rh -1.84 1.65 -1.16; Si -0.10 -3.17 -0.13; Si -0.10 3.17 -0.13", "strain energy of the fixed cell, eV": 0.17}}}, "compared": {"Rh-rich": {"lowest of these sites": {"r²SCAN": "Si site", "PBEsol": "Si site", "RPBE": "Si site", "optB86b-vdW": "Si site"}, "each route's highest saddle over the guest on its lowest site, eV": {"as an interstitial": {"r²SCAN": 4.92, "PBEsol": 5.02, "RPBE": 4.67, "optB86b-vdW": 4.73}, "by Si vacancies": {"r²SCAN": 2.36, "PBEsol": 2.47, "RPBE": 2.1, "optB86b-vdW": 2.43}}, "lowest of these routes": {"r²SCAN": "by Si vacancies", "PBEsol": "by Si vacancies", "RPBE": "by Si vacancies", "optB86b-vdW": "by Si vacancies"}}, "Si-rich": {"lowest of these sites": {"r²SCAN": "Si site", "PBEsol": "Si site", "RPBE": "Si site", "optB86b-vdW": "Si site"}, "each route's highest saddle over the guest on its lowest site, eV": {"as an interstitial": {"r²SCAN": 3.23, "PBEsol": 3.25, "RPBE": 3.09, "optB86b-vdW": 3.17}, "by Si vacancies": {"r²SCAN": 4.05, "PBEsol": 4.24, "RPBE": 3.68, "optB86b-vdW": 4.0}}, "lowest of these routes": {"r²SCAN": "as an interstitial", "PBEsol": "as an interstitial", "RPBE": "as an interstitial", "optB86b-vdW": "as an interstitial"}}}, "run_times": ["r²SCAN relaxation of the perfect supercell, in our DFT code (96 atoms): 36 s on 16 vCPUs (AMD EPYC).", "r²SCAN single points at the full cutoff, on the fine mesh with a search for lower electronic states, and on the coarse mesh, in our DFT code, 11 runs (96 to 97 atoms): 25 to 65 s each on one H100.", "single points in PBEsol, RPBE, optB86b-vdW, in our DFT code, 4 runs (96 to 97 atoms): 8 to 36 s each on one H100.", "relaxations of a reference crystal or molecule in each functional, in our DFT code, 8 runs (1 to 8 atoms): 6 to 69 s each on 8 vCPUs (AMD EPYC).", "a search for single sites' forms with the learned potential PET-OMat-S 1.0, which only proposes structures, 2 runs (96 atoms): 38 to 56 s each on 4 vCPUs (AMD EPYC).", "r²SCAN relaxations of one site, in our DFT code, 2 runs (96 atoms): 45 to 53 s each on 8 vCPUs (AMD EPYC 9755).", "a search for forms and paths with the learned potential PET-OMat-S 1.0, which only proposes structures (97 atoms): 1,074 s on 8 vCPUs (AMD EPYC).", "a stretch of the search for the lowest path, which is many r²SCAN relaxations and elastic bands, in our DFT code (97 atoms): 336 s on one H100."]}